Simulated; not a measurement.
{"formula": "SrZr4(AsO4)6", "space_group": "R-3", "property": "point defect", "of": {"defect": "F on O's site", "site": ["O", "18f", 0.0805, 0.216, 0.696]}, "method": {"name": "HSE06 supercell at one k-point, with the atoms held where r²SCAN left them after a search in PBEsol, and corrected for its size", "program": "VASP 6.6.1, with our DFT code for the band gap and the permittivities, and pydefect 0.10.1 for the correction"}, "notes": ["Only the nearest neighbours are listed, so longer bonds may be left out.", "The remaining notes are on the crystal's structure and ground state.", "The gap in r²SCAN is typically 20 to 30% too narrow, by our tests."], "caution": "Some of these results are doubtful; see the notes after them.", "values": {"host_band_gap_eV": 6.4, "stable_charges": [1, -1], "transition_levels": [{"charges": "+1/-1", "above_valence_band_eV": 3.11, "below_conduction_band_eV": 3.3}]}, "structure": {"cell": {"a": 8.992, "c": 24.056}, "sites": [["Sr", "3a", 0, 0, 0], ["Zr", "6c", 0, 0, 0.1469], ["Zr", "6c", 0, 0, 0.3561], ["As", "18f", 0.0073, 0.287, 0.7477], ["O", "18f", 0.0131, 0.1811, 0.0862], ["O", "18f", 0.0019, 0.8111, 0.192], ["O", "18f", 0.0727, 0.2191, 0.4016], ["O", "18f", 0.0805, 0.216, 0.696]], "relaxed_in": "r²SCAN", "starting_structure": "a calculated one from the Materials Project"}, "ground_state": {"method": "r²SCAN", "program": "our DFT code", "energy_above_hull_meV_per_atom": 0, "magnetic_order": "none"}, "notes_on_the_results": {"notes": ["Charges from +1 to −1 were calculated, in a supercell of 105 atoms whose images lie 9.6 Å apart. There, at one mean-value k-point, away from Γ, VASP relaxed 13 defect structures with PBEsol, and then, with r²SCAN, the best at each charge that the defect held. A relaxation stops, often at its first step in the second functional, once it is predicted to gain under 4 meV more in the first or 8 meV in the second, and that gain is counted. One that runs out of steps may have up to 50 meV left. The size correction (after Kumagai and Oba) uses a static permittivity of 9.4 to 12.5 by axis. Of three sites it is on the one that is lowest at a charge of +1, by 0.05 and 0.14 eV in PBEsol. Its other charges were started only there, and on another site its levels may differ. Of the four sites that O has, only three were calculated.", "VASP then ran HSE06 on four of the defect's structures and on the perfect cell, with the atoms held. Those are the states that were stable in r²SCAN or might become so, and the hybrid hasn't tested any other charge. The valence-band top is the perfect cell's highest level, moved by r²SCAN's step from its k-point to the true top, and the gap of 6.4 eV is HSE06's by our DFT code.", "As the Fermi level rises through the gap, the defect's charge goes from +1 to −1. (+1/−1) lies 3.11 eV above the valence-band top and 3.30 eV below the conduction-band bottom. It takes more than one electron at once (negative U), and there the charge 0 lies 0.62 eV higher.", "Counting from the valence-band top, the study from r²SCAN's energies, in the same gap, has (+1/−1) at 3.02 eV.", "At a charge of +1, it has 1 As at 1.79 Å and 1 Zr at 2.34 Å, where O had 1 As at 1.68 Å and 1 Zr at 2.11 Å. At a charge of −1, it has 1 Zr at 2.04 Å and 1 Sr at 2.43 Å, where O had 1 As at 1.68 Å and 1 Zr at 2.11 Å (of which 1 As is now 3.67 Å away), and lies 0.5 Å off the site, and one As atom has moved 1.6 Å away from the defect's site.", "HSE06 often makes so wide a gap too narrow, by a few tenths of an eV or, in the widest, by over 2 eV, so levels may lie further from one edge or both than is given, and one just inside the true gap may be missed."], "on_the_method": {"known_error": "Twenty donors' levels were 0.13 eV from measured ones on average, but the eight deeper than 0.1 eV were 0.3 off and the worst 1.2."}}, "run_times": {"this_property": ["Our DFT code, r²SCAN single point (35 atoms, 16 k-points): 10 s on 4 vCPUs (AMD EPYC).", "Our DFT code, HSE06 single point with band energies (35 atoms, 16 k-points, bands at 2 k-points): 2.6 min on 16 vCPUs (AMD EPYC).", "Our DFT code, r²SCAN single point with band energies (35 atoms, 50 k-points, bands at 4 k-points): 12 s on 16 vCPUs (AMD EPYC).", "Our DFT code, r²SCAN DFPT Γ-point phonons, permittivity and Born charges with their ground state (35 atoms, 16 k-points, further k-points of its own for the field's response): 83 s on 16 vCPUs (AMD EPYC).", "pydefect, finite-size charge corrections, 21 runs: 2 to 4 s each on 4 vCPUs, summing to 60 s.", "Its runs, timed or not, include those on the perfect crystal, and the semilocal search for the defect's structures."]}}